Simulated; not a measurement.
{"formula": "PbS", "space_group": "Fm-3m", "property": "the band gap in LAK, TASK, mTASK or HLE17, semilocal stand-ins for a hybrid", "method": {"name": "a meta-GGA made for gaps, starting from the crystal as relaxed in r²SCAN+rVV10", "program": "VASP 6.6.1", "settings": {"functional": "mTASK"}, "run_in": "mTASK", "in_general": "Each meta-GGA is self-consistent on the ground state's structure and magnetic order, without spin–orbit coupling. In our tests against measured gaps, mean errors for s–p semiconductors and wide-gap insulators were: TASK +0.1 and −0.5 eV, mTASK +0.4 and +0.5, LAK −0.2 and −2.4, HLE17 −0.3 and −1.7, and r²SCAN −0.6 and −2.5. All were low for oxides with empty d shells, and TASK averaged −0.7 in oxides and fluorides. VASP gives the levels, and our own scripts find the band edges. Any check in GPAW calls Libxc through a wrapper of our own for LAK and HLE17, and makes some of its PAW files afresh.", "caveats": ["With Tl, Pb or Bi, mTASK's gaps lay 1.0 eV over the measured ones on average in our six tests, partly for want of spin–orbit coupling."]}, "notes": ["With Tl, Pb or Bi, mTASK's gaps lay 1.0 eV over the measured ones on average in our six tests, partly for want of spin–orbit coupling."], "values": {"band_gap_in_mTASK_in_eV": 1.63, "excess_of_the_least_direct_gap_over_the_band_gap_in_mTASK_in_eV": 0}, "structure": {"cell": {"a": 5.941}, "sites": [["Pb", "4a", 0, 0, 0], ["S", "4b", 0.5, 0.5, 0.5]], "relaxed_in": "r²SCAN+rVV10", "starting_structure": "a measured one from the Crystallography Open Database"}, "notes_on_the_results": {"notes": ["Band gap in mTASK, by VASP, on the structure that r²SCAN+rVV10 gave: 1.63 eV, direct, at L.", "Band gap in r²SCAN+rVV10 itself, by our DFT code in the ground state: 0.59 eV, direct, at L."]}, "run_times": {"this_calculation": ["VASP, mTASK ground state and band-edge search (2 atoms, 7×7×7 k-mesh): 48 s on 16 vCPUs (AMD EPYC)."]}}